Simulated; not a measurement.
{"formula": "Ti3Pd3Pt2", "space_group": "Pmmm", "property": "magnetocrystalline anisotropy and orbital moments", "method": {"name": "r²SCAN with spin–orbit coupling, in the projected form, by second variation, summed by tetrahedra", "program": "dft", "known_error": "On 20 ferromagnetic metals in our tests, given their measured structures and orders, it had the measured easy direction for 16 and the anisotropy constant within a factor of two for 10, but another order can reverse its sign. r²SCAN has no unique form for spins that can tilt. On 60 random magnets with small cells, in the DFT code but with smearing, older PAW data and coarser k-meshes, the spin–orbit part in its multicollinear form, which we trust less, differed from the projected form's by a median of 21%, and had the other sign for 6. In the projected form, second variation came within 10% of self-consistent runs for 56 of the 58 of those that had both."}, "notes": ["With so heavy an element, second variation can be a third off a self-consistent result.", "The anisotropy is for 0 K, and includes the dipolar energy. We haven't tested the orbital moments against measurements.", "The remaining notes are on the crystal's structure and ground state.", "r²SCAN can give a metal moments that are too large, or that the real one lacks, and can choose the wrong order."], "caution": "The crystal's structure or ground state is in some doubt; see the notes after the results.", "structure": {"cell": {"a": 3.823, "b": 3.936, "c": 8.06}, "sites": [["Ti", "1a", 0, 0, 0], ["Ti", "2r", 0, 0.5, 0.2609], ["Pd", "1c", 0, 0, 0.5], ["Pd", "1f", 0.5, 0.5, 0], ["Pd", "1h", 0.5, 0.5, 0.5], ["Pt", "2s", 0.5, 0, 0.2466]], "relaxed_in": "r²SCAN", "starting_structure": "a calculated one from the Alexandria database"}, "values": {"anisotropy_constant_MJ_per_m3": 0.33, "anisotropy_energy_meV_per_magnetic_atom": 0.084, "easy_axis": "b", "hard_axis": "c", "direction_is_clear_of_the_k_point_error": true, "orbital_moments_μB": {"spins along b": {"Ti1": 0.011, "Ti2": -0.007, "Pd2": 0.001, "Pt": -0.01}, "spins along a": {"Ti1": 0.007, "Ti2": 0.006, "Pd2": 0.01, "Pt": -0.006}}}, "ground_state": {"method": "r²SCAN", "program": "dft", "energy_above_hull_meV_per_atom": 62, "magnetic_order": "antiferromagnetic", "kind_of_order_is_decided_in_this_method": false}, "notes_on_the_results": {"notes": ["In the calculated order, spins are parallel out to 3.82 Å, and opposed in all of the Ti2–Ti2 pairs at 3.85 Å and in none of the Ti1–Ti1 pairs at 3.94 Å. An element's sites are numbered as they come in the structure. The real crystal's pattern can be another.", "Spin–orbit coupling is added to the collinear state by second variation. In r²SCAN the spin moments within atomic spheres are Ti1 ±0.71, Ti2 ±0.46, Pd2 ±0.06 μB.", "The easiest direction is b. Spins along a cost 0.084 meV per magnetic atom more, and along c, the hardest, 0.288. The barrier between the first two is K = 0.334 MJ/m³, to within about 0.066 from the k-points and how they are summed.", "In meV per magnetic atom, the energy along a less that along b is made of +0.115 from spin–orbit coupling in second variation with smearing, −0.033 from removing the smearing and +0.002 from the dipolar fields between the atoms (without a sample's shape). Half the change in each element's spin–orbit energy is Ti +0.013, Pd +0.018, Pt +0.097. That splits what two elements cause together equally between them, and would add up to the first part if second order were exact.", "Orbital moments are means over a site's atoms, projected on orthogonalised (Löwdin) atomic orbitals, in second variation, and positive where parallel to the atom's spin.", "The dipolar part is summed over the spin density of the run without spin–orbit coupling. It leaves out each atom's field on itself, taking an atom to be all the points that lie nearest to it.", "In its projected form, r²SCAN sees the spin density only along the direction that is being tested, so a tilt of the spins away from that direction has no exchange field.", "The finest k-mesh has 5,400 points. The directions' energies are summed on it by tetrahedra, which have no smearing but converge more slowly with the k-mesh. The density, the spin and orbital moments and the elements' shares have a Gaussian smearing of 0.1 eV. The PAW data and the cutoff, of 627 eV, are the defaults of the DFT code.", "The remaining notes are on the crystal's structure and ground state.", "The magnetic order is undecided, since the lowest states are too close to rank with confidence."]}, "run_times": {"this_property": ["r²SCAN single point (16 atoms, 200 k-points, spin-polarised): 36 s on 8 vCPUs (Intel Xeon).", "NumPy and SciPy, dipolar sum over the spin density: 6 s on 8 vCPUs (Intel Xeon).", "r²SCAN single point with force-theorem magnetic anisotropy, continued from the converged state, 2 runs (16 atoms, 200 k-points, spin-polarised): 6.0 min (1,600-point k-mesh for the non-self-consistent bands) and 18 min (5,400-point k-mesh for the non-self-consistent bands) on 8 vCPUs (Intel Xeon).", "Together these used 3.3 vCPU-hours."]}}